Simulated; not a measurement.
{"step": "Ru(CH3CH(CH2)CH3)F4* + H* → RuF4* + CH3CH(CH3)CH3*", "abbreviations": {"CH3CH(CH2)CH3": "isobutyl, C4H9"}, "face": "RuAl(100)", "about": "Part of a network of reactions for the thermal atomic layer deposition of RuAl on itself. The slab was cut from the crystal at rev-vdW-DF2's lattice (a = 2.993 Å), and is 8.8 Å thick, with its lowest 57% of atoms held and Al outermost. In rev-vdW-DF2 it had the lowest surface energy of 8 endings of 5 low-index faces that aren't polar, each in its smallest cell, at chemical potentials midway between those of the film's equilibria with its two neighbouring solids. In rev-vdW-DF2's tests of this slab with Cl, CO and an adatom, a finer k-mesh than the energies' moved an energy of adsorption by up to 0.02 eV (0.9%), a wider cell (where the site was the same) by 0.02 eV (0.9%), and more held layers by 0.02 eV (1.2%), where the percentages are of those energies' mean size.", "method": "Plane-wave PAW DFT in our DFT code. rev-vdW-DF2 made the structures and vibrations, from starts that learned potentials proposed, and r²SCAN+rVV10, optB88-vdW and RPBE are single points on those structures. optB88-vdW is close kin to rev-vdW-DF2, so their agreement shows little, and RPBE has no dispersion, so it binds large fragments too weakly. A star marks what is adsorbed. Each fragment is alone in its cell on a clean face, where a film that grows is crowded and rough. Energies are electronic, with no zero-point energy unless they say so. The slab is Al48Ru36, with its lowest 48 atoms held, in a cell of 1.07 nm² by 27.5 Å, with a dipole correction. Its k-mesh is 2×2 shifted for structures and 3×3 for energies, which are extrapolated from a Gaussian smearing of 0.2 eV. Each energy had a search for lower electronic states. rev-vdW-DF2's also tested for a magnet, and the other methods have spin only where it found one. Wavenumbers are with the slab held still, so by the reduced mass the stretch of a bond to one of its atoms is too low, by up to about half where that atom is much the lighter. Reactants and products are each at their lowest found, and apart, from runs that aren't among those timed here. Atoms count as bonded within 1.22 times the sum of their covalent radii plus 0.1 Å, and hollows of different stacking aren't told apart.", "search": "The learned potential PET-MAD began 36 scans and 80 guesses with the bonds half made, and refined the lowest, which it also tried at 24 other places. Another learned potential climbed from 32 copies of the lowest tops. DFT tried 3 of the lowest paths, and a lower one may exist. Moves between sites and conformers are taken to be faster than the step. One calculator jumped between all these structures, which is the likely cause of any warning on its trajectory's energy.", "known_errors": ["Against 15 barriers of small molecules on Ru, Rh, Ir and NiAl, derived from measurements (three are those of functionals that match molecular beams, one of them RPBE), the mean absolute error was 0.41 eV (46% of the mean size) in rev-vdW-DF2, 0.50 (55%) in r²SCAN+rVV10, 0.35 (39%) in optB88-vdW and 0.16 (18%) in RPBE. On average rev-vdW-DF2 put the 7 from the gas 0.56 eV (77%) too low, the 5 splittings on the surface 0.29 eV (31%) too low and the 3 recombinations 0.28 eV (22%) too high. In rev-vdW-DF2, 29 differences between them of over 0.2 eV (0.87 on average) were 58% off, and 86% had the right sign. So rev-vdW-DF2 missed our pass mark (0.2 eV and 25%, with differences under 50% off and 85% right in sign). RPBE met it. Trends between faces are barely tested. No measured case had a halogen, a precursor or a large ligand, or was on Mo or a silicide.", "In all 26 whole reactions that were checked against tabulated enthalpies (of metal halides, carbonyls and RuO₄), all four methods put the way from the gaseous precursor to the film too far uphill, by a mean 1.6 to 1.9 eV a molecule (47% to 57% of the mean size). Their spread doesn't show this error, and how it's shared among the steps is unknown.", "A random 162 steps were searched again on PET-MAD alone, about three times as hard and from another seed. In rev-vdW-DF2 its top was over 0.1 eV lower (about 14% of a typical barrier) in 24, and that much higher in 11. Only 10 of the lower ones were converged saddles that lead to the products, and those were at most 0.5 eV lower.", "As a test of the program alone, VASP made r²SCAN+rVV10 single points on the same structures for 1099 steps of smaller fragments without spin. Its barriers differed from our DFT code's by a mean 0.004 eV (0.6% of their mean size), and by at most 0.03."], "outcome": "The top is a saddle that was converged on DFT's forces, with a negative curvature along its mode. DFT relaxations from its two sides gave the structures before and after it. Those could stop at 0.05 eV/Å, so either may be a shelf and no true minimum. It's the highest point of a path of several stages, not all of which DFT followed.", "top_above_the_reactants_eV": {"rev-vdW-DF2": 1.16, "r²SCAN+rVV10": 1.07, "optB88-vdW": 1.31, "RPBE": 1.38, "range": "0.31 eV, 25% of their mean size (0.24 eV without RPBE)"}, "reaction_energy_eV": {"rev-vdW-DF2": -0.41, "r²SCAN+rVV10": -0.54, "optB88-vdW": -0.35, "RPBE": -0.42, "range": "0.19 eV, 44% of their mean size (0.19 eV without RPBE)", "signs": "agree"}, "rates": {"about": "By transition-state theory, at kT/h over the highest in free energy of the top and the two sides, with no tunnelling, diffusion or count of equivalent paths. Where two fragments meet, a constant is per site, and is to be multiplied by both coverages. The adsorbate's atoms vibrate harmonically on a rigid slab, with imaginary modes and those under 50 cm⁻¹ raised to that, which understates the entropy of what is loosely bound.", "°C": [200, 300, 400], "forward": {"rev-vdW-DF2_zero_point_change_to_the_top_eV": 0.03, "rev-vdW-DF2_prefactor_over_the_top_at_300_°C_per_s": "7.2e+12", "log10_rate_constant_per_s": {"rev-vdW-DF2": [0.1, 2.4, 3.9], "r²SCAN+rVV10": [1.1, 3.2, 4.6], "optB88-vdW": [-1.4, 1.1, 2.8], "RPBE": [-2.2, 0.4, 2.3], "range": [3.3, 2.8, 2.3], "range_without_RPBE": [2.5, 2.1, 1.8]}}, "backward": {"rev-vdW-DF2_zero_point_change_to_the_top_eV": -0.07, "rev-vdW-DF2_prefactor_over_the_top_at_300_°C_per_s": "2.3e+11", "log10_rate_constant_per_s": {"rev-vdW-DF2": [-4.6, -1.9, 0.1], "r²SCAN+rVV10": [-5.0, -2.2, -0.2], "optB88-vdW": [-5.6, -2.6, -0.5], "RPBE": [-7.1, -3.9, -1.6], "range": [2.5, 2.0, 1.7], "range_without_RPBE": [1.0, 0.7, 0.6]}}}, "in_rev-vdW-DF2": {"apart": {"Ru(CH3CH(CH2)CH3)F4*": "Ru to 4 Al; F to 1 Al (×4)", "H*": "H to 1 Al", "RuF4*": "Ru to 4 Al and 1 Ru; F to 1 Al (×4)", "CH3CH(CH3)CH3*": "no bond to the slab"}, "along_the_path": {"before": {"eV_against_the_top_on_the_structures_mesh": -0.06, "parting_Ru1–C2_Å": 2.16, "forming_C2–H19_Å": 1.94, "bonded": "Ru to 4 Al; F to 1 Al (×3); H to 1 Al"}, "top": {"eV_against_the_top_on_the_structures_mesh": 0.0, "parting_Ru1–C2_Å": 2.25, "forming_C2–H19_Å": 1.53, "bonded": "Ru to 4 Al; F to 1 Al (×3); H to 1 Al"}, "after": {"eV_against_the_top_on_the_structures_mesh": -0.11, "parting_Ru1–C2_Å": 2.49, "forming_C2–H19_Å": 1.2, "bonded": "Ru to 4 Al; F to 1 Al (×3)"}}, "at_the_top": {"bonds_to_the_slab_Å": {"Ru1–Al(s)": [2.66, 2.82, 2.83, 3.08], "F15–Al(s)": [1.79], "F16–Al(s)": [1.75], "F17–Al(s)": [1.8], "H19–Al(s)": [1.91]}, "own_bonds_Å": {"Ru1–C2": 2.25, "C2–C5": 1.52, "C5–C7": 1.53, "C5–C11": 1.54, "Ru1–F15": 2.12, "Ru1–F16": 2.17, "Ru1–F17": 2.12, "Ru1–F18": 1.97, "Ru1–H19": 1.62}, "bader_charge_e": -2.51, "bader_charges_e": {"Ru1": 0.78, "C2": -0.1, "C5": 0.08, "C7": 0.0, "C11": 0.03, "F15": -0.82, "F16": -0.84, "F17": -0.81, "F18": -0.62}, "work_function_eV": {"clean": 3.36, "with_it": 4.65}, "largest_move_of_a_slab_atom_Å": 0.18, "wavenumbers_cm-1": "454i 24 48 55 73 81 110 131 140 174 177 205 208 227 244 265 302 332 363 364 394 403 438 446 499 512 567 747 805 843 911 928 939 1031 1090 1151 1172 1185 1293 1322 1336 1361 1392 1427 1437 1447 1453 2024 2882 2885 2932 2955 2971 2997 3002 3017 3035", "structure_Å": "Ru1 0.00 0.00 2.00; C2 0.07 1.89 3.22; H3 0.35 2.82 2.70; H4 0.95 1.49 3.74; C5 -1.10 2.10 4.16; H6 -1.33 1.12 4.61; C7 -2.35 2.62 3.45; H8 -2.14 3.59 2.94; H9 -3.17 2.80 4.16; H10 -2.71 1.90 2.70; C11 -0.67 3.07 5.27; H12 -0.40 4.05 4.85; H13 0.21 2.68 5.81; H14 -1.48 3.21 5.99; F15 2.10 0.26 1.96; F16 0.41 -2.13 1.85; F17 -2.03 -0.59 1.97; F18 0.08 -0.59 3.88; H19 -0.64 1.49 1.92; Al(s) -0.36 1.76 0.05; Al(s) 2.14 0.15 0.17; Al(s) -2.05 -0.68 0.17; Al(s) 0.48 -2.39 0.12"}}, "run_times": ["a search for a fragment's poses with the learned potential PET-MAD (102 atoms): 1,157 s on 16 vCPUs (Intel Xeon).", "a search for a step's saddles with the learned potential PET-MAD (103 atoms): 5,741 s on 16 vCPUs (AMD EPYC).", "rev-vdW-DF2 search for a saddle and its ends in our DFT code, with the learned potential PET-MAD choosing the steps (103 atoms): 3,120 s on 16 vCPUs (AMD EPYC).", "rev-vdW-DF2 relaxation of a slab in our DFT code (84 atoms): 28 s on 16 vCPUs (AMD EPYC).", "rev-vdW-DF2 single point on a slab in our DFT code, with a search for lower electronic states, 3 runs (84 to 103 atoms): 16 to 284 s each on 16 vCPUs (AMD EPYC).", "r²SCAN+rVV10 single point on a slab in our DFT code, with a search for lower electronic states, 2 runs (84 to 103 atoms): 105 to 211 s each on 16 vCPUs (AMD EPYC).", "optB88-vdW single point on a slab in our DFT code, with a search for lower electronic states, 2 runs (84 to 103 atoms): 30 to 50 s each on 16 vCPUs (AMD EPYC).", "RPBE single point on a slab in our DFT code, with a search for lower electronic states, 2 runs (84 to 103 atoms): 25 to 62 s each on 16 vCPUs (AMD EPYC).", "searches for saddles and their ends with a learned potential, and not DFT (103 atoms): 31 s on one shared H100.", "rev-vdW-DF2 force constants of an adsorbate by finite differences in our DFT code, 4 runs (103 atoms): 376 to 577 s each on 16 vCPUs (AMD EPYC, Intel Xeon)."]}